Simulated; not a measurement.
{"formula": "RbCrP2Se2S5", "space_group": "C2", "property": "refractive index and optical absorption", "method": {"name": "r²SCAN+rVV10 by independent particles, moved to HSE06's gap, without excitons, local fields, phonons or spin–orbit coupling", "program": "dft", "known_error": "We have no test on magnets, and in our tests on 54 other crystals with direct gaps over 1.2 eV, it missed the refractive index measured below the gap by 3% on average."}, "notes": ["In a magnet one shift for all transitions is crude, and those within an ion's own shell, which colour many such crystals, are missing.", "HSE06 can open a false gap in a magnetic chalcogenide, pnictide or intermetallic compound of V, Cr, Fe, Co or Ni that is really a metal, or make a real gap far too wide: in one of our tests three times the measured one.", "The onsets share the error of HSE06's gap. In our tests on 44 magnetic insulators of 3d metals, HSE06 missed the measured gap, mostly an edge of absorption, by 0.7 eV on average, and was usually too wide.", "The remaining notes are on the crystal's structure and ground state.", "Without a U, the gap in r²SCAN+rVV10 of a compound with moments on an open d shell can be several times too narrow.", "r²SCAN+rVV10 can choose the wrong magnetic order, or give one to a crystal that really has none."], "values": {"refractive_index_at_long_wavelengths": 2.35, "electronic_permittivity": 5.51, "refractive_index_at_589_nm": 2.51, "refractive_index_at_589_nm_by_polarisation": {"along c": 2.39, "along b": 2.51, "perpendicular to the bc plane": 2.62}, "birefringence_at_long_wavelengths": 0.169, "birefringence_at_589_nm": 0.232, "abbe_number": 9.3, "onset_of_direct_absorption_at_1_per_μm_eV": 2.84, "onset_above_band_gap_eV": 0.06, "onset_of_direct_absorption_at_10_per_μm_eV": 3.27, "direct_absorption_at_589_nm_per_μm": 0, "efficiency_of_an_ideal_solar_cell_0.5_μm_thick_by_direct_absorption_percent": 6.4}, "structure": {"cell": {"a": 8.713, "b": 9.748, "c": 6.515, "beta": 96.7}, "sites": [["Rb", "2a", 0, 0, 0], ["Cr", "2b", 0, 0.6148, 0.5], ["P", "4c", 0.1988, 0.2718, 0.5776], ["Se", "4c", 0.1614, 0.6403, 0.2032], ["S", "2b", 0, 0.1438, 0.5], ["S", "4c", 0.1436, 0.446, 0.7181], ["S", "4c", 0.1788, 0.7847, 0.6667]], "relaxed_in": "r²SCAN+rVV10", "starting_structure": "a calculated one from the Open Quantum Materials Database"}, "ground_state": {"method": "r²SCAN+rVV10", "program": "dft", "energy_above_hull_meV_per_atom": 5, "magnetic_order": "antiferromagnetic"}, "notes_on_the_results": {"notes": ["Every transition is moved up by 0.86 eV, which makes the least direct gap 2.81 eV, as in HSE06. The band gap in HSE06 is 2.78 eV, and without phonons nothing is absorbed between the two.", "The transition across r²SCAN+rVV10's least direct gap is weak: its Kane energy 2|p|²/m is 0.23 eV, as a mean over polarisations. The first transition at that point whose mean Kane energy is 1 eV or more lies 0.86 eV higher.", "Some polarisation reaches 1 per μm at 2.81 eV, and at 3.10 eV all of them do, a spread of 0.28 eV. The first polarisation lies along b and the last at 28° from c, 90° apart.", "Up to 10 eV, the mean ε₂, smoothed by 0.1 eV, has a peak of 5.6 at 5.2 eV.", "Sunlight (AM1.5G) offers 3.3 mA/cm² above the band gap of 2.78 eV, of which a film 500 nm thick on a mirror, with no reflection at its front, absorbs 2.8. With only the radiative loss of a perfect absorber with that gap, a film's efficiency would be 6.4%."]}, "run_times": {"this_property": ["HSE06 single point with band energies (22 atoms, 16 k-points, bands at 6 k-points, spin-polarised): 58 s on 32 vCPUs (Intel Xeon).", "r²SCAN+rVV10 single point with independent-particle optics (22 atoms, 72 k-points, 205 bands, k·p interpolation between the k-points, spin-polarised): 2.2 min on 16 vCPUs (AMD EPYC).", "r²SCAN+rVV10 single point with independent-particle optics (22 atoms, 72 k-points, 1 k-point for the optics, 49 empty bands, spin-polarised): 85 s on 16 vCPUs (Intel Xeon).", "Together these used 89 vCPU-minutes."]}}